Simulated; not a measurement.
{"material": "amorphous Si₆₄N₂₆C₁₀ at 2.445 g/cm³", "family": "covalent amorphous films", "design": {"base": "Si", "second": "N", "second_percent": 26, "third": "C", "third_percent": 10, "fourth": null, "fourth_percent": 0, "packing": 93}, "nominal_atomic_percent": {"C": 10.0, "N": 26.0, "Si": 64.0}, "method": "One cell of this glass, which learned potentials quenched from the melt and DFT then relaxed. One cell's values scatter about the glass's. Springs hindered gas molecules from forming while it was hot, and where there is Si they also hinder any O from bonding to C or H. The density is an input. So fast a quench leaves far more dangling bonds than a real film has, and the composition may really crystallise or unmix. VASP then calculated the cells in r²SCAN+rVV10 at one k-point, without spin. A cell counts as relaxed if no force is over 0.15 eV/Å. A learned potential proposes how the ions follow a strain or a field, and directions in which it slides are pinned. That can leave one cell's modulus a fifth too high. The moduli are Voigt's averages, an upper bound. Neighbours are counted within 0.4 Å of the sum of their covalent radii but not across four-membered rings, and their means are over the atoms other than hydrogen. The mean bond length averages each kind of bond's median, and leaves out bonds to hydrogen. The formation energy is from the elements' crystals and molecules, whose runs had their own cutoff and k-meshes, with no correction. The electrons' responses are plain r²SCAN's. The spectrum is of independent electrons on a finer mesh, with the empty bands raised by HSE06's shift. The index is at 633 nm, from ε∞ in a finite field, with that spectrum's dispersion. A defect's absorption can pull a cell's index below √ε∞.", "check_against_measurements": {"summary": "Against measurements on deposited films, at their measured densities, this method's mean error, and its root-mean-square error in a change, were: Young's modulus 15% high and 31% (9 cases, and 4 with no value); index 31% high and 76% (10 cases, and 7 with no value); dielectric constant κ 4% low and 23% (13 cases, and 1 with no value). Over amorphous materials of all sorts, they were 1% high and 2% for 50 bond lengths, and 1% high and 13% for 53 coordination numbers. The index did no better than predicting no change. No formation energy or thermal conductivity was compared.", "properties": {"Young's modulus": {"bar": "missed, with an error in a change of 31%, against a bar of 22% and 143% for predicting no change", "least_change_taken_as_resolved": "37%"}, "dielectric constant κ": {"bar": "missed, with an error in a change of 23%, against a bar of 15% and 40% for predicting no change", "least_change_taken_as_resolved": "27%"}, "mean bond length": {"bar": "missed, with an error in a change of 2.7% among films, against a bar of 2% and 22% for predicting no change", "least_change_taken_as_resolved": "4%"}, "mean coordination number": {"bar": "missed, with an error in a change of 13% (15% among films), against a bar of 10% and 69% for predicting no change", "least_change_taken_as_resolved": "17%"}}, "failed": {"refractive index": "an error in a change of 76%, against a bar of 3.5% and 18% for predicting no change"}}, "atoms_in_the_cell": {"C": 10, "N": 26, "Si": 64}, "density_g_per_cm3": 2.445, "youngs_modulus_gpa": 157.692, "mean_coordination": 3.64, "mean_bond_length_angstrom": 2.03, "formation_energy_ev_per_atom": -0.226, "pressure_gpa": -5.286, "static_dielectric_constant": 13.377, "refractive_index": 3.337, "bulk_modulus_gpa": 93.214, "shear_modulus_gpa": 64.731, "electronic_dielectric_constant": 9.71, "hse06_gap_between_levels_at_gamma_ev": 0.712, "failures": [], "structure_from_the_learned_potential": {"cubic_cell_side_angstrom": 11.572, "positions_angstrom": {"C": [[9.873, 7.065, 3.192], [4.319, 11.02, 7.111], [5.387, 9.788, 4.091], [8.804, 8.355, 8.454], [2.42, 10.34, 5.287], [6.165, 7.552, 1.962], [11.057, 10.685, 3.959], [9.965, 8.641, 9.148], [7.14, 6.355, 1.756], [10.483, 9.849, 9.739]], "N": [[2.14, 5.447, 7.184], [2.74, 5.433, 2.593], [10.372, 9.015, 1.003], [4.097, 6.559, 8.999], [1.235, 7.622, 8.82], [5.534, 8.195, 10.725], [8.798, 6.531, 4.096], [3.494, 9.314, 9.203], [1.46, 9.18, 11.253], [4.965, 5.695, 0.123], [10.062, 5.896, 8.781], [3.183, 10.755, 1.697], [3.443, 7.761, 3.877], [10.747, 9.35, 3.785], [3.415, 7.858, 1.11], [11.565, 6.696, 11.16], [7.72, 8.786, 5.718], [1.053, 7.372, 5.079], [0.969, 7.729, 2.228], [1.324, 10.623, 8.414], [8.028, 9.492, 2.887], [8.156, 6.109, 6.63], [5.921, 8.634, 7.991], [6.024, 6.807, 4.787], [3.265, 8.092, 6.822], [6.946, 6.133, 9.081]], "Si": [[1.332, 5.645, 5.599], [4.965, 7.354, 0.566], [9.238, 2.669, 10.009], [0.301, 8.131, 0.617], [5.878, 0.038, 10.359], [2.664, 6.904, 8.01], [10.822, 2.972, 0.105], [9.944, 4.185, 8.423], [5.952, 1.199, 2.339], [4.247, 5.21, 10.15], [2.149, 0.62, 1.259], [7.714, 7.099, 5.297], [11.445, 11.281, 9.201], [4.313, 9.25, 7.677], [2.087, 4.307, 1.458], [3.071, 2.558, 4.659], [2.979, 9.447, 0.548], [2.53, 8.404, 5.272], [9.789, 0.553, 3.806], [6.816, 9.355, 1.579], [0.581, 5.025, 11.39], [2.808, 3.86, 7.774], [11.164, 7.121, 9.449], [4.568, 9.659, 10.528], [8.694, 5.776, 2.516], [7.759, 0.531, 5.06], [5.213, 3.107, 7.589], [7.834, 10.995, 0.12], [10.861, 4.163, 5.382], [9.741, 1.094, 8.244], [6.211, 4.485, 9.214], [2.325, 3.942, 10.107], [5.41, 1.906, 0.156], [2.378, 11.248, 7.113], [1.116, 11.309, 4.367], [4.337, 10.946, 5.198], [9.382, 3.359, 1.951], [0.112, 0.621, 11.495], [5.342, 1.593, 4.533], [2.606, 7.177, 2.455], [1.467, 1.731, 3.217], [6.527, 3.433, 5.647], [11.554, 7.758, 3.719], [6.512, 5.13, 0.656], [4.928, 10.664, 2.35], [10.884, 2.646, 3.613], [5.694, 7.362, 9.182], [1.768, 9.194, 9.455], [9.588, 8.823, 2.581], [7.762, 0.075, 7.339], [5.204, 7.947, 3.712], [11.2, 2.642, 7.118], [7.53, 9.264, 7.438], [5.562, 0.669, 8.032], [8.27, 1.086, 1.933], [1.87, 2.006, 6.706], [3.103, 4.866, 4.238], [10.085, 10.344, 11.441], [7.142, 3.293, 10.942], [7.284, 9.933, 4.437], [5.296, 5.279, 4.992], [3.153, 2.542, 0.252], [8.481, 6.566, 8.272], [8.69, 4.46, 6.371]]}}, "structure_relaxed_by_dft": {"cubic_cell_side_angstrom": 11.572, "positions_angstrom": {"C": [[9.875, 7.031, 3.188], [4.32, 11.033, 7.129], [5.391, 9.8, 4.094], [8.812, 8.37, 8.478], [2.433, 10.356, 5.297], [6.164, 7.531, 1.971], [11.046, 10.676, 3.948], [10.0, 8.601, 9.155], [7.101, 6.302, 1.766], [10.637, 9.778, 9.736]], "N": [[2.137, 5.463, 7.188], [2.756, 5.458, 2.589], [10.373, 9.012, 1.01], [4.098, 6.541, 8.998], [1.217, 7.621, 8.835], [5.514, 8.176, 10.733], [8.754, 6.544, 4.088], [3.435, 9.313, 9.237], [1.478, 9.177, 11.314], [4.929, 5.662, 0.131], [10.066, 5.865, 8.79], [3.205, 10.748, 1.717], [3.449, 7.775, 3.9], [10.711, 9.326, 3.829], [3.431, 7.848, 1.137], [0.007, 6.683, 11.174], [7.714, 8.812, 5.746], [1.057, 7.389, 5.107], [0.974, 7.738, 2.256], [1.339, 10.681, 8.396], [8.027, 9.483, 2.885], [8.187, 6.124, 6.636], [5.905, 8.663, 8.028], [6.026, 6.835, 4.815], [3.259, 8.109, 6.847], [6.935, 6.121, 9.069]], "Si": [[1.345, 5.664, 5.591], [4.97, 7.33, 0.578], [9.247, 2.657, 9.997], [0.308, 8.135, 0.642], [5.868, 0.017, 10.344], [2.657, 6.927, 8.035], [10.826, 2.934, 0.114], [9.941, 4.16, 8.402], [5.957, 1.21, 2.352], [4.258, 5.188, 10.133], [2.146, 0.597, 1.284], [7.718, 7.125, 5.318], [11.434, 11.302, 9.15], [4.282, 9.27, 7.721], [2.289, 4.442, 1.314], [3.071, 2.595, 4.628], [2.991, 9.429, 0.568], [2.538, 8.426, 5.295], [9.778, 0.536, 3.765], [6.819, 9.333, 1.581], [0.592, 5.017, 11.391], [2.789, 3.861, 7.742], [11.163, 7.093, 9.449], [4.551, 9.642, 10.523], [8.664, 5.757, 2.542], [7.756, 0.558, 5.04], [5.187, 3.138, 7.578], [7.843, 10.972, 0.091], [10.89, 4.164, 5.306], [9.738, 1.109, 8.19], [6.224, 4.463, 9.196], [2.324, 3.936, 10.072], [5.396, 1.873, 0.169], [2.389, 11.273, 7.092], [1.065, 11.295, 4.444], [4.36, 10.953, 5.218], [9.351, 3.354, 1.926], [0.136, 0.611, 11.464], [5.307, 1.601, 4.539], [2.605, 7.214, 2.486], [1.465, 1.639, 3.251], [6.507, 3.465, 5.644], [11.548, 7.762, 3.748], [6.493, 5.092, 0.638], [4.951, 10.667, 2.363], [10.887, 2.622, 3.548], [5.689, 7.364, 9.181], [1.661, 9.236, 9.484], [9.59, 8.812, 2.586], [7.735, 0.109, 7.324], [5.211, 7.963, 3.72], [11.186, 2.667, 7.055], [7.517, 9.297, 7.463], [5.539, 0.686, 8.06], [8.269, 1.082, 1.896], [1.846, 2.018, 6.651], [3.123, 4.893, 4.238], [10.108, 10.315, 11.409], [7.143, 3.257, 10.932], [7.29, 9.944, 4.443], [5.299, 5.303, 5.008], [3.136, 2.512, 0.217], [8.487, 6.57, 8.289], [8.713, 4.474, 6.329]]}}, "run_times": ["melt and quenches on learned NEPs in LAMMPS, and an anneal on PET-MAD-S 1.6, 6 runs (100 atoms): 2,450 to 4,058 s each on 4 vCPUs (AMD EPYC, Intel Xeon).", "r²SCAN+rVV10 relaxation in VASP, 6 runs (100 atoms): 346 to 991 s each on 16 vCPUs (AMD EPYC, Intel Xeon).", "r²SCAN response to a field in VASP, 4 runs (100 atoms): 956 to 2,483 s each on 16 vCPUs (AMD EPYC, Intel Xeon).", "r²SCAN+rVV10 force constants in VASP, 4 runs (100 atoms): 343 to 938 s each on 16 vCPUs (AMD EPYC).", "r²SCAN+rVV10 elastic constants in VASP, 6 runs (100 atoms): 657 to 1,493 s each on 16 vCPUs (AMD EPYC, Intel Xeon).", "HSE06 levels in VASP, 4 runs (100 atoms): 115 to 137 s each on 16 vCPUs (AMD EPYC).", "r²SCAN optical spectrum in VASP, 4 runs (100 atoms): 466 to 658 s each on 16 vCPUs (AMD EPYC)."]}